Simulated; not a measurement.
{"material": "amorphous LiNbO₃", "nominal_atomic_percent": {"Li": 20.0, "Nb": 20.0, "O": 60.0}, "how_its_cells_were_made": "The learned potential PET-MAD-S 1.6 cooled 6 melts of about 100 atoms (starting temperature 3400 to 4100 K) at 95 to 110 K/ps, with its pressure corrected to DFT's, to 45% of their starting temperature, and then to 300 K in a few ps. VASP, in r²SCAN+rVV10 without spin, then relaxed each glass's atoms and volume at 0 K. Springs kept the hot anions from pairing. So fast a quench leaves more disorder than a real glass has, and the composition may really crystallise or unmix.", "cell": "Number 6 of 6. One cell's values scatter about the glass's.", "atoms_in_the_cell": {"Li": 20, "Nb": 20, "O": 60}, "structure": {"method": "A learned potential's quench, last relaxed in r²SCAN+rVV10 by our DFT code.", "cubic_cell_side_angstrom": 10.832, "positions_angstrom": {"Li": [[5.06, 1.65, 9.36], [3.75, 5.54, 4.74], [4.61, 4.41, 7.77], [8.69, 10.04, 2.34], [1.78, 8.46, 5.91], [7.95, 9.72, 5.56], [9.72, 9.28, 8.72], [7.41, 3.83, 9.35], [4.97, 5.21, 10.6], [1.79, 3.61, 6.24], [8.01, 2.72, 3.87], [6.12, 8.6, 3.03], [2.08, 9.83, 9.39], [5.06, 2.97, 4.29], [7.7, 7.16, 1.08], [3.31, 3.05, 1.52], [2.3, 4.05, 9.47], [10.28, 7.09, 6.76], [1.33, 0.45, 1.68], [2.66, 8.45, 3.15]], "Nb": [[8.35, 6.37, 4.43], [1.04, 5.87, 3.63], [6.84, 4.21, 6.18], [10.51, 9.33, 4.18], [9.98, 3.87, 7.93], [8.28, 0.98, 8.5], [4.07, 0.1, 1.12], [2.93, 0.27, 4.09], [10.36, 5.39, 10.67], [5.63, 1.21, 6.42], [6.08, 2.68, 1.2], [0.8, 0.68, 6.9], [7.14, 10.32, 0.2], [0.23, 8.27, 0.61], [7.51, 6.69, 8.24], [4.83, 8.78, 6.27], [2.67, 6.28, 1.02], [2.79, 6.56, 7.74], [9.44, 2.15, 0.8], [4.93, 7.91, 9.65]], "O": [[4.5, 1.19, 4.9], [1.09, 7.63, 4.3], [10.0, 5.71, 3.73], [2.04, 0.33, 8.07], [7.3, 6.91, 3.1], [2.65, 4.7, 7.64], [1.85, 4.71, 4.74], [8.96, 7.68, 7.97], [1.19, 6.64, 10.39], [2.58, 10.56, 0.24], [10.01, 5.14, 6.71], [6.57, 4.89, 8.01], [1.33, 10.24, 3.42], [5.14, 4.49, 5.63], [3.44, 8.44, 8.56], [4.32, 7.21, 0.51], [7.89, 2.51, 1.99], [0.45, 9.86, 5.91], [6.76, 7.15, 9.98], [7.37, 0.42, 6.91], [10.21, 8.9, 2.24], [0.18, 1.86, 1.53], [9.43, 2.24, 9.68], [7.29, 9.0, 1.42], [9.31, 7.97, 5.06], [5.2, 9.75, 10.48], [3.8, 7.02, 6.18], [4.88, 10.44, 7.19], [8.79, 0.31, 0.83], [3.14, 4.63, 0.32], [6.14, 8.96, 5.06], [5.08, 3.4, 2.52], [6.91, 1.41, 9.81], [0.22, 9.43, 10.1], [5.96, 7.96, 7.8], [9.55, 4.15, 0.9], [6.74, 2.39, 5.3], [9.96, 0.27, 7.87], [0.35, 2.61, 7.12], [3.01, 6.24, 2.88], [3.04, 1.3, 2.47], [0.83, 5.53, 1.69], [9.13, 10.49, 4.15], [0.44, 4.27, 9.39], [8.91, 5.22, 9.23], [8.04, 10.03, 9.33], [4.09, 9.85, 2.7], [1.19, 7.31, 7.36], [6.34, 4.01, 10.83], [6.14, 0.6, 1.47], [4.4, 1.92, 0.28], [7.93, 4.46, 4.61], [1.87, 1.27, 5.33], [5.15, 2.47, 7.63], [1.91, 8.18, 1.42], [8.27, 2.96, 7.52], [9.53, 7.06, 0.3], [7.39, 6.28, 6.18], [3.33, 9.46, 5.21], [4.29, 6.12, 9.05]]}}, "density": {"method": "The volume that VASP's r²SCAN+rVV10 gave after the learned potential's quench.", "known_error": "It was 4% from the measured density (root mean square) in 45 oxide glasses and dense films.", "g_per_cm3": 3.86}, "thermal_conductivity": {"method": "Calculated by the harmonic theory of Allen and Feldman, in r²SCAN+rVV10 without spin, by our plane-wave PAW DFT code. That relaxed the cell's atoms again at its volume, to 0.003 eV/Å, and found its force constants by perturbation theory, at 500 eV and Γ. They were interpolated to 4×4×4 wavevectors, with the long-ranged forces of the Born charges. A mode's diffusivity sums its couplings to the others by the heat flux, and we gave that sum's delta function a Gaussian's standard deviation of 1.2 meV, which is four spacings of the lower half of the modes. The modes have Bose–Einstein statistics, and the structure is frozen at every temperature. Anharmonicity, the long free paths of sound waves, any electrons' heat and a film's interfaces are left out.", "known_error": "It usually reads low, and it failed its check on films. For about 55 bulk oxide glasses at room temperature, it gave a median 0.8 of the measured value, and 0.65 to 1.1 for eight in ten. About a quarter of those were measured as diffusivities, which we multiplied by our own heat capacities. For 19 oxide and nitride films the median was 0.8 too, but that range was 0.5 to 1.6, and it predicted the changes between one laboratory's films no better than assuming none. In–Zn and In–Ga–Zn oxides read 0.45 to 0.75, and no oxide of Hf or Zr could be checked. Other temperatures are nearly unchecked, and the cold values can be much lower still, as Si₃N₄'s was at 100 K.", "at_300_k_w_per_m_k": 0.783, "along_x_y_and_z_at_300_k_w_per_m_k": [0.817, 0.758, 0.773], "by_temperature_w_per_m_k": {"100 K": 0.368, "150 K": 0.527, "200 K": 0.641, "250 K": 0.723, "300 K": 0.783, "400 K": 0.858, "500 K": 0.902, "600 K": 0.928}}, "dielectric_response": {"method": "Perturbation theory in r²SCAN+rVV10 by our DFT code, on a shifted 2×2×2 mesh, with the ions' part from the harmonic modes at Γ. One soft mode can dominate that part in a cell.", "known_error": "These weren't themselves checked against measurements. In 356 oxide cells both constants were a median 2% above those of a method in VASP, whose static constant erred by about 25% against measured oxides. That one was 1.6 to 1.8 times too high for five of nine films with much La or Zr, and only 0.4 to 0.6 of the four highest measured constants, those of Nb₂O₅, SrTa₂O₆, LaLuO₃ and a bismuth borate.", "electronic_dielectric_constant": 3.8, "static_dielectric_constant": 20.0, "mean_born_charges_e": {"Li": 1.16, "Nb": 5.38, "O": -2.18}}, "run_times": ["r²SCAN+rVV10 relaxation, perturbation theory with a field and Allen–Feldman sums in our DFT code (100 atoms): 468 s on 16 vCPUs (AMD EPYC)."]}